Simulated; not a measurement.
{"formula": "Au", "space_group": "Fm-3m", "property": "sound speeds, the Debye temperature, and rough estimates of the thermal conductivity", "method": {"name": "Christoffel's equation for sound, starting from the crystal as relaxed in revPBE+D3", "program": "dft", "run_in": "revPBE+D3", "by_quantity": ["Debye temperature, longitudinal speed of sound, transverse speed of sound: revPBE+D3, from the elastic constants"], "in_general": "The elastic constants, from strained cells in the ground state's own method, give the speeds and the Debye temperature. Cahill's model gives the conductivity of a glass, and Slack's formula a rough one for the crystal, with no scattering calculated and the anharmonicity guessed from Poisson's ratio. In our test on 51 measured crystals, with r²SCAN's elastic constants, Slack's was typically off by a factor of 2.6, either way. The ground state's own program gives the stresses. Our own scripts fit the elastic constants to them, and apply the published formulas."}, "values": {"longitudinal_sound_speed_of_a_polycrystal_in_km/s": 3.3, "shear_sound_speed_of_a_polycrystal_in_km/s": 1.23, "Debye_mean_of_the_sound_speeds_in_km/s": 1.38, "highest_sound_speed_in_any_direction_in_km/s": 3.44, "lowest_sound_speed_in_any_direction_in_km/s": 0.91, "acoustic_impedance_of_a_polycrystal_in_MRayl": 63.7, "Debye_temperature_from_the_elastic_constants_in_K": 160, "least_lattice_thermal_conductivity_at_300_K_by_Cahill's_model_in_W/(m_K)": 0.47, "lattice_thermal_conductivity_at_300_K_by_Slack's_formula_in_W/(m_K)": null}, "structure": {"cell": {"a": 4.078}, "sites": [["Au", "4a", 0, 0, 0]], "relaxed_in": "revPBE+D3", "starting_structure": "a measured one from the Crystallography Open Database"}, "notes_on_the_results": {"notes": ["Sound, from the elastic constants by the DFT code's revPBE+D3: in a polycrystal 3.30 km/s lengthwise and 1.23 in shear, from a bulk modulus of 171 GPa, a shear modulus of 29.0 GPa and a density of 19.29 g/cm³. Its acoustic impedance is 63.7 MRayl.", "The three waves' speeds in km/s are 3.16, 1.50 and 1.50 along a. Over all directions they range from 0.91 to 3.44.", "Debye temperature: 160 K, from a mean speed of 1.38 km/s, which is over the single crystal's directions and weights the slowest waves most.", "Cahill's model gives 0.47 W/(m K) at 300 K for the conductivity that its lattice would have as a glass, which is roughly the least that it could have.", "In revPBE+D3 it is a metal, whose electrons carry and scatter heat, so Slack's estimate is left out."]}, "run_times": {"this_calculation": ["revPBE+D3 relaxation in a fixed cell for the elastic constants, 2 runs (1 atom, 28×28×28 k-mesh, 1 step): 10 to 11 s each on 4 vCPUs (Intel Xeon)."]}}